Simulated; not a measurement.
{"what": "The least recoil energy that knocks Cl off a surface, as in sputtering and in the ion step of plasma atomic layer etching", "surface": "Si(100)-(2×1), with one H on each dimer atom, then modified (added HCl: 2 in the cell, or 1.7 per nm²)", "kick": "It's given to the Cl atom, along the outward normal.", "series": "Other records change the material, its ending, the modifier, its coverage, the kicked atoms or the angle.", "method": "Born–Oppenheimer molecular dynamics in plane-wave PAW DFT, with r²SCAN in VASP, a cutoff of 400 eV and no dipole correction. It has a shifted 2×2 mesh, Gaussian smearing of 0.08 eV, whose free energy it follows, and the PAW files Cl, H and Si.", "search": "The kicked atoms are given one common velocity, and the rest start still, at 0 K. Velocity Verlet moves them on VASP's forces, with no thermostat and a time step that keeps each move under about 0.1 Å. As bonds stretch, the electrons are solved again from spin-polarised starts, and a lower state is taken. A trial near the threshold then goes back to about where that state became the lower. The energy that it still gains is added to the outward motion of the kicked atoms and their ligands. A trial ends once the leading atom has turned back, or has come clear, with whatever it carries, by 2.5 Å more than the covalent radii's sum and at least 4 Å, or by 0.8 Å less once it's over the whole slab and pulled by under 0.2 eV/Å. One that does neither in 1.6 ps or 700 steps, or that nears the slab's next image, counts as not leaving. One that is clear counts as leaving if it has energy to spare. That is its kinetic energy along the normal, less the binding that remains and the numerical drift of the total energy, of which a hot molecule, or one with atoms that weren't kicked, is charged only its rise's share. The binding comes from the slab and the fragment calculated apart, each neutral and as it stands. Kicks are tried until one that takes it off and one that doesn't lie within 6%. That assumes that a stronger kick never does less, which can fail where the atom runs into others or can take them with it. Where that seemed likely, a weaker kick was tried too.", "limits": "This is one site and one direction, and counts only the first flight. What leaves is taken to be neutral, and the electrons stay in their lowest state that was found. Their total spin is free to change, which a real flight may be too quick for, and would then cost more. There are no vibrations, which would spread the threshold, and no spin–orbit coupling, which would lower it for a heavy open-shell atom. It isn't the ion energy at which sputtering begins, since an ion passes on only part of its energy, and that has to be turned outwards.", "check_against_measurements": "Three thresholds in r²SCAN were checked against electron-beam damage. A threshold's largest part is the energy to free an atom, which was checked by 24 elements' cohesive energies, without zero-point or spin–orbit terms. In r²SCAN those are a mean of 0.36 eV (6%) off, and the differences between elements 0.51 eV (25%), of which 94% have the right sign. The three thresholds meet the marks that were set beforehand, but those differences miss theirs, of 20%, so a comparison between elemental solids is rough. Its bonds to other elements weren't checked.", "slab": "Cl₂H₂₆Si₅₆, over 118 Å². The slab was cut from the bulk crystal, with 7 atomic layers and an H-capped back. The lowest 2 layers and their H are held. Of the surface before its modification: This is the flat monohydride, whereas a wafer that was last cleaned in HF is rougher and richer in H. The modified layer is the lowest, in r²SCAN+rVV10 in our DFT code, of those that learned potentials proposed after 4,547 trial structures. A plasma leaves a layer that is less ordered, and often thicker. Its lattice is r²SCAN+rVV10's, from our DFT code. Its free atoms were relaxed in r²SCAN in VASP, to a largest force of 0.02 eV/Å.", "threshold_in_r²SCAN": {"eV": 4.83, "between_eV": [4.644, 4.899], "found": "where the spare energy vanishes, by interpolation", "the_Cl_leaves_just_above_it_as": "Cl", "ratio_to_the_frozen_removal_energy": 1.18}, "the_kicked_atoms": {"about": "In r²SCAN, before the kick. Bonds are judged by distance, up to 1.25 times the covalent radii's sum, but none is counted between a compound's cations, and only one for an H on a non-metal. Bader's charges scatter by about 0.1 e between like atoms, and divide a bond between the host's own atoms unreliably.", "kicked_mass_Da": 35.5, "depth_of_the_Cl_under_the_highest_atom_Å": 0.0, "bonds_to_the_rest_Å": {"Cl–Si": [2.08]}, "Bader_charges_e": {"the_kicked_Cl": -0.75, "mean_of_the_atoms_that_hold_it": {"Si": 0.63}}, "the_slab's_gap_on_these_k_points_eV": 1.76}, "frozen_removal_energy": {"about": "The energy to take the kicked atoms far away with every atom frozen, theirs and the slab's, as single points on the r²SCAN structure. The slab and the free atoms are each neutral, and each the lowest that a few starting spins led to. The other methods start from r²SCAN's electronic states, and only rVV10 has long-range dispersion. Nothing relaxes, so it's more than a desorption energy.", "eV": {"r²SCAN": 4.1, "r²SCAN+rVV10": 4.21, "PBEsol": 4.37, "RPBE": 3.82, "HSE06": 4.1}, "the_methods": "agree that it costs energy", "spread_eV": 0.55, "spread_%_of_r²SCAN's": 13.5, "moments_in_r²SCAN_μB": {"free Cl": 1, "the slab that is left": 1.0}}, "trials_in_r²SCAN": [{"kick_eV": 4.644, "outcome": "Cl comes clear, but would fall back", "after_fs": 129, "steps_calculated": 60, "highest_rise_Å": 2.96, "kinetic_energy_along_the_normal_eV": 0.21, "binding_that_remains_eV": 0.45, "spare_eV": -0.27, "gained_by_changes_of_spin_state_eV": 0.03, "drift_of_the_total_energy_%_of_the_kick": 0.8}, {"kick_eV": 4.899, "outcome": "Cl leaves", "after_fs": 109, "steps_calculated": 51, "highest_rise_Å": 3.02, "kinetic_energy_along_the_normal_eV": 0.52, "binding_that_remains_eV": 0.37, "spare_eV": 0.11, "gained_by_changes_of_spin_state_eV": 0.03, "drift_of_the_total_energy_%_of_the_kick": 0.8}, {"kick_eV": 6.04, "outcome": "Cl leaves", "after_fs": 70, "steps_calculated": 35, "highest_rise_Å": 2.86, "kinetic_energy_along_the_normal_eV": 1.86, "binding_that_remains_eV": 0.33, "spare_eV": 1.49, "gained_by_changes_of_spin_state_eV": 0.01, "drift_of_the_total_energy_%_of_the_kick": 0.7}], "the_slowest_flight_that_left": {"about": "In r²SCAN, after the kick of 4.899 eV. The rise, the kinetic energy and the pull are along the normal, for the centre of mass of the kicked atoms with any ligands that hung on them, less any that have broken away. Their moment is that within the PAW spheres, which hold only part of it.", "columns": ["fs", "rise_Å", "kinetic_energy_eV", "the_cell's_potential_energy_eV", "pull_back_eV_per_Å", "moment_μB"], "rows": [[10.28, 0.51, 3.96, 0.91, 2.58, 0.0], [22.79, 1.04, 2.65, 2.08, 2.27, 0.0], [38.19, 1.56, 1.61, 3.09, 1.75, 0.0], [55.79, 2.01, 0.98, 3.75, 0.99, 0.36], [79.99, 2.51, 0.65, 4.02, 0.38, 0.46], [108.59, 3.02, 0.52, 4.08, 0.19, 0.47]], "hardest_pull_eV_per_Å": 2.59, "at_a_rise_of_Å": 0.6, "as_Cl_comes_clear": {"angle_from_the_normal_deg": 12, "kinetic_energy_of_its_sideways_motion_eV": 0.03, "kinetic_energy_of_the_slab_eV": 0.31, "largest_move_of_an_atom_of_the_slab_Å": 0.26}}, "least_energy_of_a_particle_that_could_give_the_kick": {"about": "By the kinematics of one elastic head-on collision, from the r²SCAN threshold. They hold only for one direct hit from behind the atom, as by an electron that has crossed a thin foil, and aren't thresholds for a plasma's ions.", "an_ion_eV": {"He": 13.2, "Ne": 5.22, "Ar": 4.84, "Kr": 5.78, "Xe": 7.21}, "an_electron_keV": 72.8}, "tests_of_the_method": {"The frozen removal energy in r²SCAN on a Γ-centred 3×3 mesh": {"eV": 4.1, "difference_eV": 0.0, "difference_%": 0.0}}, "structure": {"about": "In Å, with atoms counted from 0.", "cell": [[10.872, 0.0, 0.0], [0.0, 10.872, 0.0], [0.0, 0.0, 24.9]], "symbols": ["Si", "Si", "Si", "Si", "Si", "Si", "Si", "Si", "Si", "Si", "Si", "Si", "Si", "Si", "Si", "Si", "H", "H", "H", "H", "H", "H", "H", "H", "H", "H", "H", "H", "H", "H", "H", "H", "Si", "Si", "Si", "Si", "Si", "Si", "Si", "Si", "Si", "Si", "Si", "Si", "Si", "Si", "Si", "Si", "Si", "Si", "Si", "Si", "Si", "Si", "Si", "Si", "Si", "Si", "Si", "Si", "Si", "Si", "Si", "Si", "Si", "Si", "Si", "Si", "Si", "Si", "Si", "Si", "H", "H", "H", "H", "Cl", "H", "H", "H", "H", "H", "Cl", "H"], "positions": [[5.436, 5.436, 2.928], [8.154, 8.154, 2.928], [5.436, 0.0, 2.928], [8.154, 2.718, 2.928], [0.0, 5.436, 2.928], [2.718, 8.154, 2.928], [0.0, 0.0, 2.928], [2.718, 2.718, 2.928], [9.513, 6.795, 4.287], [1.359, 9.513, 4.287], [9.513, 1.359, 4.287], [1.359, 4.077, 4.287], [4.077, 6.795, 4.287], [6.795, 9.513, 4.287], [4.077, 1.359, 4.287], [6.795, 4.077, 4.287], [4.63, 4.63, 2.006], [6.242, 6.242, 2.006], [7.348, 7.348, 2.006], [8.959, 8.959, 2.006], [4.632, 10.068, 2.0], [6.239, 0.804, 2.0], [7.35, 1.914, 2.0], [8.957, 3.522, 2.0], [0.804, 6.239, 2.0], [10.068, 4.632, 2.0], [3.522, 8.957, 2.0], [1.914, 7.35, 2.0], [0.806, 0.806, 2.006], [10.066, 10.066, 2.006], [1.912, 1.912, 2.006], [3.524, 3.524, 2.006], [8.167, 5.431, 5.641], [0.017, 8.15, 5.648], [8.15, 0.017, 5.648], [10.856, 2.723, 5.647], [2.701, 5.44, 5.643], [5.431, 8.167, 5.641], [2.723, 10.856, 5.647], [5.44, 2.701, 5.643], [1.361, 6.793, 7.041], [4.08, 9.51, 7.036], [1.333, 1.333, 6.973], [4.05, 4.05, 6.962], [6.817, 6.817, 6.963], [9.544, 9.544, 6.973], [6.793, 1.361, 7.041], [9.51, 4.08, 7.036], [-0.008, 5.44, 8.417], [2.74, 8.136, 8.415], [0.005, 0.004, 8.387], [2.677, 2.677, 8.313], [5.43, 5.43, 8.243], [8.196, 8.195, 8.299], [5.44, -0.008, 8.417], [8.136, 2.74, 8.415], [4.153, 6.735, 9.717], [6.833, 9.462, 9.727], [4.045, 1.385, 9.729], [6.735, 4.153, 9.718], [9.462, 6.832, 9.726], [1.368, 9.511, 9.747], [9.511, 1.368, 9.748], [1.385, 4.045, 9.729], [3.222, 4.934, 10.914], [5.942, 7.646, 10.948], [2.841, -0.108, 11.083], [4.934, 3.223, 10.915], [7.647, 5.942, 10.948], [10.963, 8.044, 11.061], [8.038, 10.968, 11.06], [-0.107, 2.84, 11.084], [0.566, 2.145, 12.209], [10.294, 8.745, 12.186], [3.832, -1.058, 11.663], [7.044, 1.042, 11.632], [5.354, 2.818, 12.906], [8.001, 5.569, 12.346], [-1.056, 3.831, 11.666], [2.146, 0.563, 12.21], [8.73, 10.308, 12.197], [5.569, 8.0, 12.346], [2.815, 5.357, 12.905], [11.903, 7.054, 11.648]], "held_atoms": [0, 1, 2, 3, 4, 5, 6, 7, 8, 9, 10, 11, 12, 13, 14, 15, 16, 17, 18, 19, 20, 21, 22, 23, 24, 25, 26, 27, 28, 29, 30, 31], "kicked_atoms": [76], "direction_of_the_kick": [0, 0, 1], "moves_of_over_0.2_Å_by_the_end_of_the_trial_at_4.899_eV": {"Si 58": [0.05, -0.02, 0.19], "Si 64": [-0.01, 0.01, 0.26], "Cl 76": [-0.23, 0.22, 3.02], "Cl 82": [-0.13, 0.13, 0.17]}}, "run_times": ["r²SCAN relaxation in VASP (84 atoms): 235 s on 32 vCPUs (AMD EPYC).", "single point in VASP (r²SCAN), 7 runs (83 to 84 atoms): 56 to 450 s each on 32 vCPUs (AMD EPYC, Intel Xeon).", "single points of a free atom or molecule in VASP, in several spin states (r²SCAN) (1 atoms): 31 s on 16 vCPUs (AMD EPYC).", "a leg of a r²SCAN trajectory in VASP, 5 runs (84 atoms): 506 to 6,058 s each on 32 vCPUs (AMD EPYC, Intel Xeon).", "single points in VASP (r²SCAN, r²SCAN+rVV10, PBEsol, RPBE), 2 runs (83 to 84 atoms): 100 to 183 s each on 32 vCPUs (AMD EPYC).", "single points of a free atom or molecule in VASP, in several spin states (r²SCAN, r²SCAN+rVV10, PBEsol, RPBE) (1 atoms): 41 s on 16 vCPUs (AMD EPYC).", "r²SCAN single point in VASP, with Bader's charges by critic2 (84 atoms): 124 s on 32 vCPUs (Intel Xeon).", "single points in VASP (r²SCAN, HSE06), 2 runs (83 to 84 atoms): 806 to 954 s each on 32 vCPUs (AMD EPYC, Intel Xeon).", "single points of a free atom or molecule in VASP, in several spin states (r²SCAN, HSE06) (1 atoms): 42 s on 16 vCPUs (Intel Xeon)."]}